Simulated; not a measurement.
{"formula": "Na2PuSnS4", "space_group": "P2/m", "property": "band gap", "method": {"name": "HSE06, without phonons or spin–orbit coupling", "program": "dft", "known_error": "In our tests HSE06 left no gap in two magnets that are measured to have one of about 1 eV or more."}, "notes": ["The calculation keeps the crystal's symmetry, so it could miss a gap that needs orbitals or charges to order, or atoms to pair.", "The remaining notes are on the crystal's structure and ground state.", "A partly filled 5f shell has several states in r²SCAN, and a calculation can end in one that is up to 0.1 eV per atom above the lowest, with another gap and another ranking of the magnetic orders.", "r²SCAN puts the filled 5f levels of plutonium too high and the empty ones too low, which can close a gap.", "r²SCAN can give a metal moments that are too large, or that the real one lacks, and can choose the wrong order."], "caution": "The crystal's structure or ground state is in some doubt; see the notes after the results.", "values": {"band_gap_eV": 0.0}, "structure": {"cell": {"a": 6.964, "b": 4.021, "c": 7.003, "beta": 109.2}, "sites": [["Na", "1a", 0, 0, 0], ["Na", "1f", 0, 0.5, 0.5], ["Pu", "1e", 0.5, 0.5, 0], ["Sn", "1g", 0.5, 0, 0.5], ["S", "2m", 0.271, 0, 0.7523], ["S", "2n", 0.2722, 0.5, 0.2574]], "relaxed_in": "r²SCAN", "starting_structure": "a calculated one from the Alexandria database"}, "ground_state": {"method": "r²SCAN", "program": "dft", "energy_above_hull_meV_per_atom": 47, "band_gap_eV": 0.0, "band_gap_with_spin_orbit_eV": 0.0, "magnetic_order": "antiferromagnetic"}, "notes_on_the_results": {"notes": ["The remaining notes are on the crystal's structure and ground state.", "The ground state's moments on plutonium are the spins alone, without the orbital moments that spin–orbit coupling brings. The real moments on plutonium, and their order, may be quite different, or they may vanish.", "Spin–orbit coupling takes the ground state's density of states at the Fermi level from 0.29 to 0.69 per eV per atom. So large a change may come from a sharp peak, and is then unreliable."]}, "run_times": {"this_property": ["HSE06 single point with band energies (16 atoms, 48 k-points, bands at 10 k-points, spin-polarised): 55 min on 16 vCPUs (Intel Xeon).", "HSE06 single point with band energies (16 atoms, 48 k-points, bands at 10 k-points, spin-polarised): 11 min on 32 vCPUs (Intel Xeon).", "PBEsol+U single point, 3 runs (16 atoms, 9 k-points, spin-polarised): 19 to 31 s each on 4 vCPUs (Intel Xeon), summing to 73 s.", "PBEsol+U search for the lowest filling of the orbitals (16 atoms, 9 k-points, spin-polarised, light settings): 2.2 min on 4 vCPUs (Intel Xeon).", "Together these used 21 vCPU-hours."]}}